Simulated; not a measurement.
{"formula": "ZnCr2O4", "space_group": "Fd-3m", "property": "a calculation that gave no result", "of": "a U for most anions' p and metals' d shells, and the gap", "method": {"name": "ACBN0, starting from the crystal as relaxed in r²SCAN+U (U = 1 eV on Cr)", "program": "Octopus 16.4", "in_general": "ACBN0 gives most anions' p shells and most metals' filled or filling d shells a U, from their Hartree–Fock energy, self-consistently in PBEsol without spin–orbit coupling. Its orbitals aren't orthogonalised, which can change gaps by 1 eV. A magnet starts from its ground state's order, and its orbitals' states aren't searched. On 67 crystals, four magnetic, our tests missed measured gaps by 0.5 eV on average, and by up to 2.4. Our own scripts read the gaps from them."}, "notes": ["Its times may leave out other runs that it had begun."], "structure": {"origin_choice": 2, "cell": {"a": 8.33}, "sites": [["Zn", "8a", 0.125, 0.125, 0.125], ["Cr", "16d", 0.5, 0.5, 0.5], ["O", "32e", 0.2611, 0.2611, 0.2611]], "relaxed_in": "r²SCAN+U (U = 1 eV on Cr)", "starting_structure": "a measured one from the Crystallography Open Database"}, "notes_on_the_results": {"notes": ["The calculation was stopped at our limit on time or memory, which doesn't show that ACBN0 fails here."]}, "run_times": {"this_calculation": ["Octopus, PBEsol ACBN0 self-consistent DFT+U ground state, unfinished (28 atoms, 32 k-points, 36×36×50 real-space grid, spin-polarised): 7.8 min on 32 vCPUs (Intel Xeon)."]}}